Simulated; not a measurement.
{"material": "Al₀.₄₃₇₅Ga₀.₅₆₂₅N/In₀.₀₆₂₅Al₀.₆₈₇₅Ga₀.₂₅N on AlN(10−10)", "family": "junctions of wurtzite nitrides and oxides", "design": {"substrate": "AlN", "face": "10-10", "first": "Al0.4375Ga0.5625N", "second": "In0.0625Al0.6875Ga0.25N"}, "junction": "Al₀.₄₃₇₅Ga₀.₅₆₂₅N/In₀.₀₆₂₅Al₀.₆₈₇₅Ga₀.₂₅N on AlN(10−10)", "substrate": "AlN", "face": "10-10", "method": "VASP. Each layer is strained to the substrate's lattice and relaxed in r²SCAN+rVV10. Its band edges are HSE06's, plus the shift that spin–orbit coupling gives the valence edge in r²SCAN. A superlattice of the two, relaxed in r²SCAN, lines them up. An alloy's conduction edge is the centre of its lowest unfolded valley.", "check_against_measurements": {"summary": "Against ten measured wurtzite junctions, all with GaN or ZnO as one side, changes in the barrier for holes were worse than predicting none. That comes from ScAlN on GaN, which missed a second-hand value (Jin et al., 2020, as quoted by Lonergan et al., 2026) by 0.79 eV. Our DFT code gives the same barrier within 0.01, and the cause is unchecked. Scandium was left out of these rules after that was seen. The other nine missed by 0.07 on average, where their measured barriers average only 0.11 and none is over 0.25, so they miss the bar too. Of four barriers for electrons, two came out at about half the measured value, and one at over twice it. Larger barriers are unchecked, and the gaps weren't scored.", "properties": {"barrier for electrons": {"bar": "missed, with only four measured junctions against the six needed, which were 0.18 eV off on barriers that average 0.33", "least_change_taken_as_resolved": "0.35 eV"}, "barrier for holes": {"bar": "missed, with an error in a change of 0.25 eV, or 0.09 without one junction with scandium, where predicting no change has 0.17 and the bar is half of that", "least_change_taken_as_resolved": "0.35 eV"}}, "failed": {"barrier for holes, counting one junction with scandium, which was then left out of the family": "an error in a change of 0.25 eV, against a bar of 0.09 and 0.17 for predicting no change"}}, "limits": "The atoms are at rest and the interfaces abrupt. Each layer is taken as coherent and uniform, whether or not it could be grown so. This method's gaps are mostly too small, by up to about 0.3 eV in cubic III–V compounds, 0.5 in cubic II–VI ones and 0.9 in ZnO, so it can close a narrow gap that is really open. An alloy's small cell can split its top valence bands without any strain, which lifts its valence edge. The small cell also mixes the valleys, so the conduction edge can lie 0.3 eV above the cell's lowest level, and is then uncertain by about 0.1.", "definition": "A barrier is the step in energy that a carrier meets in passing from the first layer into the second, as the mean of the superlattice's two interfaces. For electrons it is the second layer's conduction edge less the first's, and for holes the first layer's valence edge less the second's.", "barriers_eV": {"HSE06": {"electrons": 0.027, "holes": 0.058}, "HSE06 with spin–orbit coupling": {"electrons": 0.027, "holes": 0.059}}, "alignment_as_calculated": "of type I, with both carriers in the first layer, though its smaller barrier is near enough to zero for the method's error to change the type", "first_layer": {"material": "Al0.4375Ga0.5625N", "cell": "one special quasirandom structure of 32 atoms", "unstrained_a_by_Vegards_law_A": 3.147, "mean_strain_in_plane_percent": -1.88, "strain_along_growth_axis_percent": 1.2, "mean_tensile_stress_in_plane_GPa": -8.5, "mean_bond_lengths_A": {"Al–N": 1.877, "Ga–N": 1.928}, "band_gap_eV": {"HSE06": 4.329, "HSE06 with spin–orbit coupling": 4.329}, "HSE06_valleys_above_conduction_edge_eV": {"Γ": [0.0], "U": [1.47, 1.58, 1.46], "M": [1.98, 2.37, 1.95], "K": [2.05]}, "r2SCAN_splitting_of_top_two_valence_bands_by_strain_and_the_cells_low_symmetry_eV": 0.091, "structure_before_relaxing": {"cell_A": [[9.94, 0.0, 0.0], [0.0, 6.204, 0.0], [0.0, -3.102, 5.513]], "symbols": ["Al", "N", "Al", "N", "Al", "N", "Al", "N", "Ga", "N", "Ga", "N", "Ga", "N", "Al", "N", "Ga", "N", "Ga", "N", "Ga", "N", "Ga", "N", "Al", "N", "Ga", "N", "Ga", "N", "Al", "N"], "positions_A": [[1.242, -0.0, 1.838], [3.106, -0.0, 1.838], [3.728, 1.551, 0.919], [0.621, 1.551, 0.919], [1.242, -1.551, 4.594], [3.106, -1.551, 4.594], [3.728, -0.0, 3.676], [0.621, -0.0, 3.676], [1.242, 3.102, 1.838], [3.106, 3.102, 1.838], [3.728, 4.653, 0.919], [0.621, 4.653, 0.919], [1.242, 1.551, 4.594], [3.106, 1.551, 4.594], [3.728, 3.102, 3.676], [0.621, 3.102, 3.676], [6.212, -0.0, 1.838], [8.076, -0.0, 1.838], [8.698, 1.551, 0.919], [5.591, 1.551, 0.919], [6.212, -1.551, 4.594], [8.076, -1.551, 4.594], [8.698, -0.0, 3.676], [5.591, -0.0, 3.676], [6.212, 3.102, 1.838], [8.076, 3.102, 1.838], [8.698, 4.653, 0.919], [5.591, 4.653, 0.919], [6.212, 1.551, 4.594], [8.076, 1.551, 4.594], [8.698, 3.102, 3.676], [5.591, 3.102, 3.676]]}, "structure_after_relaxing": {"cell_A": [[9.94, 0.0, 0.0], [0.0, 6.204, 0.0], [0.0, -3.102, 5.516]], "symbols": ["Al", "N", "Al", "N", "Al", "N", "Al", "N", "Ga", "N", "Ga", "N", "Ga", "N", "Al", "N", "Ga", "N", "Ga", "N", "Ga", "N", "Ga", "N", "Al", "N", "Ga", "N", "Ga", "N", "Al", "N"], "positions_A": [[1.243, 0.005, 1.842], [3.114, 0.034, 1.868], [3.691, 1.55, 0.912], [0.686, 1.52, 0.883], [1.243, -1.555, 4.6], [3.125, -1.557, 4.611], [3.677, -0.006, 3.672], [0.699, -0.035, 3.643], [1.235, 3.1, 1.856], [3.156, 3.068, 1.878], [3.708, 4.654, 0.917], [0.666, 4.685, 0.929], [1.233, 1.56, 4.6], [3.16, 1.558, 4.571], [3.709, 3.11, 3.675], [0.606, 3.142, 3.686], [6.173, 0.01, 1.848], [8.092, 0.004, 1.856], [8.692, 1.555, 0.912], [5.564, 1.587, 0.921], [6.175, -1.551, 4.603], [8.102, -1.584, 4.593], [8.706, -0.007, 3.672], [5.543, -0.003, 3.665], [6.18, 3.094, 1.846], [8.061, 3.093, 1.894], [8.674, 4.644, 0.918], [5.634, 4.62, 0.922], [6.183, 1.553, 4.59], [8.118, 1.578, 4.587], [8.677, 3.104, 3.67], [5.574, 3.106, 3.622]]}}, "second_layer": {"material": "In0.0625Al0.6875Ga0.25N", "cell": "one special quasirandom structure of 32 atoms", "unstrained_a_by_Vegards_law_A": 3.149, "mean_strain_in_plane_percent": -1.72, "strain_along_growth_axis_percent": 1.16, "mean_tensile_stress_in_plane_GPa": -7.7, "mean_bond_lengths_A": {"Al–N": 1.882, "Ga–N": 1.935, "In–N": 2.073}, "band_gap_eV": {"HSE06": 4.414, "HSE06 with spin–orbit coupling": 4.415}, "HSE06_valleys_above_conduction_edge_eV": {"Γ": [0.0], "U": [1.33, 1.48, 1.35], "K": [1.75], "M": [1.92, 2.35, 1.89]}, "r2SCAN_splitting_of_top_two_valence_bands_by_strain_and_the_cells_low_symmetry_eV": 0.142, "structure_before_relaxing": {"cell_A": [[9.94, 0.0, 0.0], [0.0, 6.204, 0.0], [0.0, -3.102, 5.511]], "symbols": ["In", "N", "Al", "N", "Al", "N", "Ga", "N", "Ga", "N", "Al", "N", "Al", "N", "Ga", "N", "Al", "N", "Ga", "N", "Al", "N", "Al", "N", "Al", "N", "Al", "N", "Al", "N", "Al", "N"], "positions_A": [[1.242, -0.0, 1.837], [3.106, -0.0, 1.837], [3.728, 1.551, 0.919], [0.621, 1.551, 0.919], [1.242, -1.551, 4.593], [3.106, -1.551, 4.593], [3.728, -0.0, 3.674], [0.621, -0.0, 3.674], [1.242, 3.102, 1.837], [3.106, 3.102, 1.837], [3.728, 4.653, 0.919], [0.621, 4.653, 0.919], [1.242, 1.551, 4.593], [3.106, 1.551, 4.593], [3.728, 3.102, 3.674], [0.621, 3.102, 3.674], [6.212, -0.0, 1.837], [8.076, -0.0, 1.837], [8.698, 1.551, 0.919], [5.591, 1.551, 0.919], [6.212, -1.551, 4.593], [8.076, -1.551, 4.593], [8.698, -0.0, 3.674], [5.591, -0.0, 3.674], [6.212, 3.102, 1.837], [8.076, 3.102, 1.837], [8.698, 4.653, 0.919], [5.591, 4.653, 0.919], [6.212, 1.551, 4.593], [8.076, 1.551, 4.593], [8.698, 3.102, 3.674], [5.591, 3.102, 3.674]]}, "structure_after_relaxing": {"cell_A": [[9.94, 0.0, 0.0], [0.0, 6.204, 0.0], [0.0, -3.102, 5.518]], "symbols": ["In", "N", "Al", "N", "Al", "N", "Ga", "N", "Ga", "N", "Al", "N", "Al", "N", "Ga", "N", "Al", "N", "Ga", "N", "Al", "N", "Al", "N", "Al", "N", "Al", "N", "Al", "N", "Al", "N"], "positions_A": [[1.238, -0.01, 1.863], [3.344, -0.0, 1.816], [3.77, 1.565, 0.901], [0.593, 1.637, 0.814], [1.201, -1.545, 4.602], [3.094, -1.548, 4.653], [3.76, 0.004, 3.704], [0.558, -0.001, 3.814], [1.215, 3.109, 1.831], [3.172, 3.106, 1.807], [3.774, 4.641, 0.9], [0.529, 4.565, 0.814], [1.185, 1.543, 4.612], [3.081, 1.549, 4.659], [3.708, 3.099, 3.679], [0.625, 3.102, 3.698], [6.183, -0.001, 1.838], [8.076, -0.033, 1.876], [8.624, 1.563, 0.904], [5.651, 1.562, 0.893], [6.206, -1.558, 4.596], [8.064, -1.564, 4.563], [8.628, 0.001, 3.696], [5.691, 0.003, 3.678], [6.195, 3.104, 1.846], [8.061, 3.135, 1.886], [8.616, 4.641, 0.907], [5.649, 4.643, 0.89], [6.216, 1.558, 4.598], [8.081, 1.563, 4.605], [8.665, 3.1, 3.675], [5.647, 3.099, 3.666]]}}, "superlattice_before_relaxing": {"cell_A": [[9.94, 0.0, 0.0], [0.0, 6.204, 0.0], [0.0, 0.0, 22.068]], "symbols": ["Al", "N", "Al", "N", "Al", "N", "Al", "N", "Ga", "N", "Ga", "N", "Ga", "N", "Al", "N", "Ga", "N", "Ga", "N", "Ga", "N", "Ga", "N", "Al", "N", "Ga", "N", "Ga", "N", "Al", "N", "Al", "N", "Al", "N", "Al", "N", "Al", "N", "Ga", "N", "Ga", "N", "Ga", "N", "Al", "N", "Ga", "N", "Ga", "N", "Ga", "N", "Ga", "N", "Al", "N", "Ga", "N", "Ga", "N", "Al", "N", "In", "N", "Al", "N", "Al", "N", "Ga", "N", "Ga", "N", "Al", "N", "Al", "N", "Ga", "N", "Al", "N", "Ga", "N", "Al", "N", "Al", "N", "Al", "N", "Al", "N", "Al", "N", "Al", "N", "In", "N", "Al", "N", "Al", "N", "Ga", "N", "Ga", "N", "Al", "N", "Al", "N", "Ga", "N", "Al", "N", "Ga", "N", "Al", "N", "Al", "N", "Al", "N", "Al", "N", "Al", "N", "Al", "N"], "positions_A": [[1.243, 0.005, 1.842], [3.114, 0.034, 1.868], [3.691, 1.55, 0.912], [0.686, 1.52, 0.883], [1.243, 4.649, 4.6], [3.125, 4.647, 4.611], [3.677, 6.198, 3.672], [0.699, 6.169, 3.643], [1.235, 3.1, 1.856], [3.156, 3.068, 1.878], [3.708, 4.654, 0.917], [0.666, 4.685, 0.929], [1.233, 1.56, 4.6], [3.16, 1.558, 4.571], [3.709, 3.11, 3.675], [0.606, 3.142, 3.686], [6.173, 0.01, 1.848], [8.092, 0.004, 1.856], [8.692, 1.555, 0.912], [5.564, 1.587, 0.921], [6.175, 4.653, 4.603], [8.102, 4.62, 4.593], [8.706, 6.197, 3.672], [5.543, 6.201, 3.665], [6.18, 3.094, 1.846], [8.061, 3.093, 1.894], [8.674, 4.644, 0.918], [5.634, 4.62, 0.922], [6.183, 1.553, 4.59], [8.118, 1.578, 4.587], [8.677, 3.104, 3.67], [5.574, 3.106, 3.622], [1.243, 3.107, 7.358], [3.114, 3.136, 7.384], [3.691, 4.652, 6.429], [0.686, 4.622, 6.399], [1.243, 1.547, 10.116], [3.125, 1.545, 10.127], [3.677, 3.096, 9.188], [0.699, 3.067, 9.16], [1.235, 6.202, 7.373], [3.156, 6.17, 7.394], [3.708, 1.552, 6.433], [0.666, 1.583, 6.446], [1.233, 4.662, 10.116], [3.16, 4.66, 10.087], [3.709, 0.008, 9.192], [0.606, 0.04, 9.203], [6.173, 3.112, 7.364], [8.092, 3.106, 7.372], [8.692, 4.657, 6.428], [5.564, 4.689, 6.437], [6.175, 1.551, 10.119], [8.102, 1.518, 10.109], [8.706, 3.095, 9.189], [5.543, 3.099, 9.182], [6.18, 6.196, 7.362], [8.061, 6.195, 7.411], [8.674, 1.542, 6.435], [5.634, 1.518, 6.438], [6.183, 4.655, 10.107], [8.118, 4.68, 10.103], [8.677, 0.002, 9.186], [5.574, 0.004, 9.138], [1.238, 6.194, 12.895], [3.344, 6.204, 12.848], [3.77, 1.565, 11.933], [0.593, 1.637, 11.847], [1.201, 4.659, 15.634], [3.094, 4.656, 15.686], [3.76, 0.004, 14.736], [0.558, 6.203, 14.846], [1.215, 3.109, 12.864], [3.172, 3.106, 12.839], [3.774, 4.641, 11.933], [0.529, 4.565, 11.847], [1.185, 1.543, 15.644], [3.081, 1.549, 15.692], [3.708, 3.099, 14.712], [0.625, 3.102, 14.73], [6.183, 6.203, 12.87], [8.076, 6.171, 12.908], [8.624, 1.563, 11.937], [5.651, 1.562, 11.925], [6.206, 4.646, 15.628], [8.064, 4.64, 15.595], [8.628, 0.001, 14.728], [5.691, 0.003, 14.71], [6.195, 3.104, 12.878], [8.061, 3.135, 12.919], [8.616, 4.641, 11.939], [5.649, 4.643, 11.922], [6.216, 1.558, 15.631], [8.081, 1.563, 15.638], [8.665, 3.1, 14.708], [5.647, 3.099, 14.699], [1.238, 3.092, 18.413], [3.344, 3.102, 18.366], [3.77, 4.667, 17.451], [0.593, 4.739, 17.364], [1.201, 1.557, 21.152], [3.094, 1.554, 21.203], [3.76, 3.106, 20.254], [0.558, 3.101, 20.364], [1.215, 0.007, 18.381], [3.172, 0.004, 18.357], [3.774, 1.539, 17.45], [0.529, 1.463, 17.365], [1.185, 4.645, 21.162], [3.081, 4.651, 21.21], [3.708, 6.201, 20.229], [0.625, 6.204, 20.248], [6.183, 3.101, 18.388], [8.076, 3.069, 18.426], [8.624, 4.665, 17.454], [5.651, 4.664, 17.443], [6.206, 1.544, 21.146], [8.064, 1.538, 21.113], [8.628, 3.103, 20.246], [5.691, 3.105, 20.228], [6.195, 0.002, 18.396], [8.061, 0.033, 18.436], [8.616, 1.539, 17.457], [5.649, 1.541, 17.44], [6.216, 4.66, 21.149], [8.081, 4.665, 21.156], [8.665, 6.202, 20.225], [5.647, 6.201, 20.217]]}, "superlattice_after_relaxing": {"cell_A": [[9.94, 0.0, 0.0], [0.0, 6.204, 0.0], [0.0, 0.0, 22.068]], "symbols": ["Al", "N", "Al", "N", "Al", "N", "Al", "N", "Ga", "N", "Ga", "N", "Ga", "N", "Al", "N", "Ga", "N", "Ga", "N", "Ga", "N", "Ga", "N", "Al", "N", "Ga", "N", "Ga", "N", "Al", "N", "Al", "N", "Al", "N", "Al", "N", "Al", "N", "Ga", "N", "Ga", "N", "Ga", "N", "Al", "N", "Ga", "N", "Ga", "N", "Ga", "N", "Ga", "N", "Al", "N", "Ga", "N", "Ga", "N", "Al", "N", "In", "N", "Al", "N", "Al", "N", "Ga", "N", "Ga", "N", "Al", "N", "Al", "N", "Ga", "N", "Al", "N", "Ga", "N", "Al", "N", "Al", "N", "Al", "N", "Al", "N", "Al", "N", "Al", "N", "In", "N", "Al", "N", "Al", "N", "Ga", "N", "Ga", "N", "Al", "N", "Al", "N", "Ga", "N", "Al", "N", "Ga", "N", "Al", "N", "Al", "N", "Al", "N", "Al", "N", "Al", "N", "Al", "N"], "positions_A": [[1.244, 0.0, 1.859], [3.121, 0.035, 1.871], [3.702, 1.551, 0.924], [0.665, 1.505, 0.93], [1.246, 4.648, 4.593], [3.129, 4.648, 4.608], [3.683, 6.198, 3.673], [0.698, 6.165, 3.649], [1.229, 3.106, 1.848], [3.158, 3.07, 1.878], [3.703, 4.655, 0.912], [0.67, 4.703, 0.919], [1.235, 1.56, 4.589], [3.166, 1.558, 4.57], [3.71, 3.111, 3.674], [0.607, 3.144, 3.679], [6.164, 0.005, 1.814], [8.081, 0.001, 1.846], [8.674, 1.557, 0.904], [5.579, 1.589, 0.854], [6.176, 4.652, 4.588], [8.102, 4.621, 4.587], [8.703, 6.198, 3.664], [5.547, 6.201, 3.642], [6.174, 3.099, 1.812], [8.055, 3.102, 1.884], [8.671, 4.649, 0.898], [5.637, 4.618, 0.847], [6.184, 1.554, 4.576], [8.118, 1.581, 4.581], [8.676, 3.107, 3.661], [5.574, 3.107, 3.597], [1.251, 3.109, 7.324], [3.123, 3.14, 7.381], [3.699, 4.654, 6.425], [0.688, 4.624, 6.383], [1.247, 1.565, 10.063], [3.136, 1.547, 10.121], [3.681, 3.105, 9.189], [0.705, 3.069, 9.1], [1.237, 6.199, 7.358], [3.161, 6.166, 7.396], [3.715, 1.55, 6.435], [0.669, 1.58, 6.43], [1.239, 4.637, 10.088], [3.184, 4.658, 10.141], [3.709, -0.001, 9.197], [0.617, 0.031, 9.19], [6.175, 3.112, 7.366], [8.092, 3.11, 7.376], [8.693, 4.657, 6.425], [5.571, 4.69, 6.43], [6.179, 1.548, 10.119], [8.095, 1.518, 10.096], [8.71, 3.106, 9.197], [5.545, 3.104, 9.191], [6.186, 6.195, 7.363], [8.066, 6.193, 7.414], [8.675, 1.545, 6.436], [5.64, 1.516, 6.432], [6.186, 4.657, 10.124], [8.115, 4.685, 10.146], [8.68, -0.006, 9.196], [5.573, -0.001, 9.141], [1.22, 6.202, 12.879], [3.322, 6.204, 12.841], [3.76, 1.563, 11.92], [0.613, 1.655, 11.795], [1.204, 4.655, 15.643], [3.095, 4.655, 15.684], [3.753, 0.004, 14.728], [0.563, 6.203, 14.849], [1.223, 3.101, 12.868], [3.171, 3.105, 12.835], [3.777, 4.642, 11.935], [0.525, 4.546, 11.854], [1.189, 1.544, 15.655], [3.082, 1.549, 15.687], [3.709, 3.099, 14.709], [0.625, 3.098, 14.735], [6.194, 6.205, 12.903], [8.091, 6.174, 12.922], [8.643, 1.565, 11.945], [5.635, 1.559, 11.993], [6.205, 4.647, 15.642], [8.066, 4.639, 15.604], [8.634, 0.001, 14.742], [5.688, 0.003, 14.73], [6.2, 3.1, 12.911], [8.067, 3.129, 12.93], [8.618, 4.637, 11.959], [5.644, 4.645, 11.999], [6.215, 1.557, 15.644], [8.082, 1.562, 15.645], [8.667, 3.098, 14.718], [5.649, 3.099, 14.722], [1.224, 3.089, 18.471], [3.328, 3.098, 18.364], [3.763, 4.664, 17.453], [0.598, 4.728, 17.382], [1.197, 1.535, 21.209], [3.081, 1.553, 21.205], [3.759, 3.096, 20.25], [0.544, 3.097, 20.448], [1.215, 0.006, 18.392], [3.169, 0.006, 18.351], [3.767, 1.541, 17.446], [0.534, 1.471, 17.381], [1.184, 4.67, 21.194], [3.06, 4.65, 21.146], [3.707, 6.211, 20.22], [0.612, 6.209, 20.261], [6.184, 3.098, 18.386], [8.081, 3.064, 18.43], [8.627, 4.664, 17.462], [5.646, 4.662, 17.451], [6.196, 1.545, 21.142], [8.064, 1.537, 21.128], [8.62, 3.095, 20.251], [5.691, 3.102, 20.217], [6.19, 0.004, 18.392], [8.057, 0.036, 18.432], [8.62, 1.538, 17.459], [5.643, 1.542, 17.445], [6.208, 4.661, 21.127], [8.076, 4.667, 21.111], [8.659, 6.212, 20.217], [5.646, 6.206, 20.209]]}, "run_times": ["r²SCAN+rVV10 relaxation of a strained layer in VASP, 2 runs (32 atoms): 1,235 to 1,469 s each on 16 vCPUs (AMD EPYC, Intel Xeon).", "r²SCAN and HSE06 levels of a strained layer in VASP, 2 runs (32 atoms): 1,565 to 2,254 s each on 16 vCPUs (AMD EPYC).", "r²SCAN levels of a strained layer, without and with spin–orbit coupling, in VASP, 2 runs (32 atoms): 653 to 849 s each on 16 vCPUs (AMD EPYC).", "r²SCAN relaxation of the superlattice in VASP (128 atoms): 1,723 s on 60 vCPUs (AMD EPYC)."]}